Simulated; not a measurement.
{"series": "Capture at the (-2/-3) level of v_Hf in Hf₀.₅Zr₀.₅O₂ in hafnia's polar orthorhombic form, with Hf and Zr in alternate (001) planes, alone and with a neighbouring defect", "what_changes": "the neighbour", "about": "These values are gathered from the members' own records, and the series may have further members that aren't given here. A pair of members is compared in the methods that have both. The methods disagree on it if two put it in opposite orders, each by more than any stated margin, and it's otherwise too close to tell if one is within that margin. Signs are counted likewise. A percentage is null where the mean size is within the margin. Agreement between methods doesn't show that they're right.", "quantities": [{"quantity": "the level above the valence band, in eV", "methods_and_checks": ["DFT, in supercells of 120 to 224 sites, with the screened hybrid HSE06, r²SCAN with 1/ε∞ of exact exchange (DD-r²SCAN), the middle-range hybrid HISS and plain r²SCAN. Each has its own band edges and its own curves, along the line between the two charges' minima. A small v is a vacancy. HSE06's levels passed their lab check, missing 55 measured ones, mostly in Si, Ge and GaN, by 0.13 eV on average (10% of the gap), while HISS's and r²SCAN's failed it. HSE06's differences within a host missed by 0.14 eV, nearly their own mean size, its only three in oxides were about 0.4 eV too shallow, and no gate oxide or silicon nitride was checked."], "members": [{"member": "v_Hf", "note": "-3 is never the stable charge. Its own record has further notes.", "HSE06": 2.17, "DD-r²SCAN": 2.27, "HISS": 2.65, "r²SCAN": 1.2}, {"member": "v_Hf–v_O", "note": "It lies on site 2 of O's 4 kinds (2 Hf and 1 Zr at a mean 2.11 Å in the crystal).", "HSE06": 5.01, "DD-r²SCAN": 5.33, "HISS": 5.67, "r²SCAN": 4.14}, {"member": "v_Hf–H_i", "note": "-2 is never the stable charge. Its own record has further notes.", "HSE06": 1.35, "DD-r²SCAN": 1.74, "HISS": 1.89, "r²SCAN": 0.65}, {"member": "F_O–v_Hf", "note": "It lies on site 2 of O's 4 kinds (2 Hf and 1 Zr at a mean 2.11 Å in the crystal). -2 is never the stable charge. Its own record has further notes.", "HSE06": 1.4, "DD-r²SCAN": 1.8, "HISS": 1.96, "r²SCAN": 0.7}, {"member": "Ta_Hf–v_Hf", "note": "-2 is never the stable charge. Its own record has further notes.", "HSE06": 1.56, "DD-r²SCAN": 2.01, "HISS": 2.19, "r²SCAN": 0.83}, {"member": "W_Hf–v_Hf", "HSE06": 3.89, "DD-r²SCAN": 4.16, "HISS": 4.28, "r²SCAN": 3.24}], "agreement": {"margin": 0.03, "all methods": {"on_each_member's_sign": {"agree": 6, "disagree": 0}, "on_each_pair's_order": {"agree": 15, "disagree": 0}}, "DD-r²SCAN against HSE06": {"on_each_member's_sign": {"agree": 6, "disagree": 0}, "on_each_pair's_order": {"agree": 15, "disagree": 0}, "mean_difference": 0.322, "mean_absolute_difference_as_percent_of_the_mean_size": 12.5, "mean_absolute_difference_in_changes_between_members_as_percent_of_their_mean_size": 8.4}, "HISS against HSE06": {"on_each_member's_sign": {"agree": 6, "disagree": 0}, "on_each_pair's_order": {"agree": 15, "disagree": 0}, "mean_difference": 0.543, "mean_absolute_difference_as_percent_of_the_mean_size": 21.2, "mean_absolute_difference_in_changes_between_members_as_percent_of_their_mean_size": 6.9}, "r²SCAN against HSE06": {"on_each_member's_sign": {"agree": 6, "disagree": 0}, "on_each_pair's_order": {"agree": 15, "disagree": 0}, "mean_absolute_difference_as_percent_of_the_mean_size": 30.0, "mean_absolute_difference_in_changes_between_members_as_percent_of_their_mean_size": 8.1}}}, {"quantity": "the mean of the two charges' relaxation energies, in eV", "methods_and_checks": ["DFT, in supercells of 120 to 224 sites, with the screened hybrid HSE06, r²SCAN with 1/ε∞ of exact exchange (DD-r²SCAN), the middle-range hybrid HISS and plain r²SCAN. Each has its own band edges and its own curves, along the line between the two charges' minima. A small v is a vacancy. These missed their lab check: 20 in HSE06, mostly in GaN, were too large by 0.17 eV on average (53% of their mean), as an offset and not a factor, though changes within a host were good to 28%."], "members": [{"member": "v_Hf", "note": "-3 is never the stable charge. Its own record has further notes. HSE06's, DD-r²SCAN's, HISS's and r²SCAN's rest on an extended curve.", "HSE06": 3.64, "DD-r²SCAN": 3.81, "HISS": 4.33, "r²SCAN": 2.92}, {"member": "v_Hf–v_O", "note": "It lies on site 2 of O's 4 kinds (2 Hf and 1 Zr at a mean 2.11 Å in the crystal). r²SCAN's rests on an extended curve.", "HSE06": 1.09, "DD-r²SCAN": 1.14, "HISS": 1.2, "r²SCAN": 1.0}, {"member": "v_Hf–H_i", "note": "-2 is never the stable charge. Its own record has further notes. r²SCAN's rests on an extended curve.", "HSE06": 1.36, "DD-r²SCAN": 1.41, "HISS": 1.56}, {"member": "F_O–v_Hf", "note": "It lies on site 2 of O's 4 kinds (2 Hf and 1 Zr at a mean 2.11 Å in the crystal). -2 is never the stable charge. Its own record has further notes. r²SCAN's rests on an extended curve.", "HSE06": 1.37, "DD-r²SCAN": 1.43, "HISS": 1.57, "r²SCAN": 1.05}, {"member": "Ta_Hf–v_Hf", "note": "-2 is never the stable charge. Its own record has further notes. r²SCAN's rests on an extended curve.", "HSE06": 1.53, "DD-r²SCAN": 1.64, "HISS": 1.76}, {"member": "W_Hf–v_Hf", "HSE06": 0.99, "HISS": 1.09, "r²SCAN": 0.9}]}, {"quantity": "the classical barrier to capturing an electron, in eV, where the level is in the gap and the curves give one under 2.5", "methods_and_checks": ["DFT, in supercells of 120 to 224 sites, with the screened hybrid HSE06, r²SCAN with 1/ε∞ of exact exchange (DD-r²SCAN), the middle-range hybrid HISS and plain r²SCAN. Each has its own band edges and its own curves, along the line between the two charges' minima. A small v is a vacancy. These missed their lab check: half of 16 in HSE06 were 0.12 to 2.3 eV where the measured activation energy is under 0.09, so a high one doesn't show that the real capture is slow."], "members": [{"member": "v_Hf", "note": "-3 is never the stable charge. Its own record has further notes. HSE06's, DD-r²SCAN's, HISS's and r²SCAN's rest on an extended curve.", "DD-r²SCAN": 0.05, "r²SCAN": 0.08}, {"member": "v_Hf–v_O", "note": "It lies on site 2 of O's 4 kinds (2 Hf and 1 Zr at a mean 2.11 Å in the crystal).", "HSE06": 0.05, "DD-r²SCAN": 0.0, "HISS": 0.02}, {"member": "v_Hf–H_i", "note": "-2 is never the stable charge. Its own record has further notes."}, {"member": "F_O–v_Hf", "note": "It lies on site 2 of O's 4 kinds (2 Hf and 1 Zr at a mean 2.11 Å in the crystal). -2 is never the stable charge. Its own record has further notes."}, {"member": "Ta_Hf–v_Hf", "note": "-2 is never the stable charge. Its own record has further notes."}, {"member": "W_Hf–v_Hf", "note": "DD-r²SCAN's and HISS's rest on an extended curve.", "r²SCAN": 0.04}]}, {"quantity": "the classical barrier to capturing a hole, in eV, where the level is in the gap and the curves give one under 2.5", "methods_and_checks": ["DFT, in supercells of 120 to 224 sites, with the screened hybrid HSE06, r²SCAN with 1/ε∞ of exact exchange (DD-r²SCAN), the middle-range hybrid HISS and plain r²SCAN. Each has its own band edges and its own curves, along the line between the two charges' minima. A small v is a vacancy. These missed their lab check: half of 16 in HSE06 were 0.12 to 2.3 eV where the measured activation energy is under 0.09, so a high one doesn't show that the real capture is slow."], "members": [{"member": "v_Hf", "note": "-3 is never the stable charge. Its own record has further notes. r²SCAN's rests on an extended curve."}, {"member": "v_Hf–v_O", "note": "It lies on site 2 of O's 4 kinds (2 Hf and 1 Zr at a mean 2.11 Å in the crystal). HSE06's is over 2.5."}, {"member": "v_Hf–H_i", "note": "-2 is never the stable charge. Its own record has further notes. HSE06's, DD-r²SCAN's, HISS's and r²SCAN's rest on an extended curve.", "HSE06": 0.0, "DD-r²SCAN": 0.03, "HISS": 0.04, "r²SCAN": 0.0}, {"member": "F_O–v_Hf", "note": "It lies on site 2 of O's 4 kinds (2 Hf and 1 Zr at a mean 2.11 Å in the crystal). -2 is never the stable charge. Its own record has further notes. HSE06's, DD-r²SCAN's, HISS's and r²SCAN's rest on an extended curve.", "HSE06": 0.0, "DD-r²SCAN": 0.04, "HISS": 0.05, "r²SCAN": 0.0}, {"member": "Ta_Hf–v_Hf", "note": "-2 is never the stable charge. Its own record has further notes. HSE06's, DD-r²SCAN's, HISS's and r²SCAN's rest on an extended curve.", "HSE06": 0.0, "DD-r²SCAN": 0.06, "HISS": 0.04, "r²SCAN": 0.04}, {"member": "W_Hf–v_Hf"}]}]}